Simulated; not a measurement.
{"series": "A radical breaks one of a surface atom's bonds (the etchant: H; the surface: Si(110), with one F on each top Si atom; the site: 1; the atom's end groups: F; the atom's bonds to the solid: 3; the atom that the radical attacks: the reacting one; the kind of bond: one to the solid)", "what_changes": "the bond", "about": "These values are gathered from the members' own records, and the series may have further members that aren't given here. A pair of members is compared in the methods that have both. The methods disagree on it if two put it in opposite orders, each by more than any stated margin, and it's otherwise too close to tell if one is within that margin. Signs are counted likewise. A percentage is null where the mean size is within the margin. Agreement between methods doesn't show that they're right.", "quantities": [{"quantity": "the reaction energy, in eV", "methods_and_checks": [{"for": ["to *Si (a back bond)"], "about": "Plane-wave PAW DFT on slabs in VASP 6.6.1, with no zero-point terms. A learned potential proposed the structures, r²SCAN+rVV10 converged them, and any other method is a single point on those. For five abstractions of H from silanes and germane by H or Br atoms in the gas, whose measured activation energies are 0.03 to 0.22 eV, r²SCAN+rVV10 and HSE06-D3(BJ) gave no barrier, and CCSD(T) on r²SCAN+rVV10's paths was 67% too low, so all missed our mark. The highest step of one atom's removal didn't predict the measured activation energies of eight whole etches of Si and SiO₂, and missed our mark. Three of those, all by halogens or their atoms, had a stage for which no path to a stable product was found, and the other five were off by 0.8 eV on average (about 80%). These checks, and any counts of repeated searches, are from calculations in our DFT code, another code. The quickest 26 of 28 steps that were searched afresh in both codes had the same sort of outcome, though in one a search found only a part of the path. Their r²SCAN+rVV10 barriers and other energies differed by a mean 0.018 eV (under 2%), and by at most 0.05 eV but for two reaction energies (0.13 and 0.28 eV), whose searches probably found different products. The other 2 weren't compared. RPBE has no dispersion term, so can put a state that dispersion binds, as it does a large adsorbed molecule, far too high. The methods' agreement is therefore also counted without it. A value “on a cluster” is a hybrid's on the slab, corrected to the named method on a cluster that is cut from it, and so isn't independent of that hybrid's."}, {"for": ["to *SiF (a chain bond)"], "about": "Plane-wave PAW DFT on slabs in VASP 6.6.1, with no zero-point terms. A learned potential proposed the structures, r²SCAN+rVV10 converged them, and any other method is a single point on those. For five abstractions of H from silanes and germane by H or Br atoms in the gas, whose measured activation energies are 0.03 to 0.22 eV, r²SCAN+rVV10 and HSE06-D3(BJ) gave no barrier, and CCSD(T) on r²SCAN+rVV10's paths was 67% too low, so all missed our mark. The highest step of one atom's removal didn't predict the measured activation energies of eight whole etches of Si and SiO₂, and missed our mark. Three of those, all by halogens or their atoms, had a stage for which no path to a stable product was found, and the other five were off by 0.8 eV on average (about 80%). These checks, and any counts of repeated searches, are from calculations in our DFT code, another code. The quickest 26 of 28 steps that were searched afresh in both codes had the same sort of outcome, though in one a search found only a part of the path. Their r²SCAN+rVV10 barriers and other energies differed by a mean 0.018 eV (under 2%), and by at most 0.05 eV but for two reaction energies (0.13 and 0.28 eV), whose searches probably found different products. The other 2 weren't compared. RPBE has no dispersion term, so can put a state that dispersion binds, as it does a large adsorbed molecule, far too high. The methods' agreement is therefore also counted without it."}], "members": [{"member": "to *Si (a back bond)", "note": "Its own record lists a doubt.", "r²SCAN+rVV10": -0.99, "CCSD(T) on a cluster": -0.9, "HSE06-D3(BJ)": -0.85, "rev-vdW-DF2": -1.05, "RPBE": -0.81, "ωB97M-V on a cluster": -0.93}, {"member": "to *SiF (a chain bond)", "note": "Its own record lists a doubt. A search for the etchant's first reaction there has a record of its own. It ends as Si49–H85–Si58, with the radical bridging the two atoms whose bond has parted.", "r²SCAN+rVV10": -0.44, "HSE06-D3(BJ)": -0.25, "rev-vdW-DF2": -0.54, "RPBE": -0.22}], "agreement": {"margin": 0.03, "all methods but CCSD(T) on a cluster and RPBE and ωB97M-V on a cluster": {"on_each_member's_sign": {"agree": 2, "disagree": 0}, "on_each_pair's_order": {"agree": 1, "disagree": 0}}, "all methods": {"on_each_member's_sign": {"agree": 2, "disagree": 0}, "on_each_pair's_order": {"agree": 1, "disagree": 0}}, "HSE06-D3(BJ) against r²SCAN+rVV10": {"on_each_member's_sign": {"agree": 2, "disagree": 0}, "on_each_pair's_order": {"agree": 1, "disagree": 0}, "mean_difference": 0.165, "mean_absolute_difference_as_percent_of_the_mean_size": 23.1, "mean_absolute_difference_in_changes_between_members_as_percent_of_their_mean_size": 9.1}, "rev-vdW-DF2 against r²SCAN+rVV10": {"on_each_member's_sign": {"agree": 2, "disagree": 0}, "on_each_pair's_order": {"agree": 1, "disagree": 0}, "mean_difference": -0.08, "mean_absolute_difference_as_percent_of_the_mean_size": 11.2, "mean_absolute_difference_in_changes_between_members_as_percent_of_their_mean_size": 7.3}, "RPBE against r²SCAN+rVV10": {"on_each_member's_sign": {"agree": 2, "disagree": 0}, "on_each_pair's_order": {"agree": 1, "disagree": 0}, "mean_difference": 0.2, "mean_absolute_difference_as_percent_of_the_mean_size": 28.0, "mean_absolute_difference_in_changes_between_members_as_percent_of_their_mean_size": 7.3}}}]}